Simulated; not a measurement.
{"formula": "Hf2Fe3Ru", "space_group": "P6_3/mmc", "property": "band gap", "method": {"name": "HSE06, without phonons or spin–orbit coupling", "program": "dft", "known_error": "In our tests HSE06 closed several narrow gaps, of up to 0.3 eV, and an optical one of 0.75 eV. A zero can also be false where the real crystal has a lower symmetry."}, "notes": ["The remaining notes are on the crystal's structure and ground state.", "r²SCAN puts the magnetic metals Cr, Fe and Co too low in energy beside many of their compounds, so one that has been made can seem unstable, most of all where that element is among its competing phases.", "r²SCAN can give a metal moments that are too large, or that the real one lacks, and can choose the wrong order."], "values": {"band_gap_eV": 0.0}, "structure": {"cell": {"a": 4.979, "c": 8.347}, "sites": [["Hf", "4f", "1/3", "2/3", 0.0625], ["Fe", "6h", 0.8296, 0.6592, 0.25], ["Ru", "2a", 0, 0, 0]], "relaxed_in": "r²SCAN", "starting_structure": "a calculated one from the Alexandria database"}, "ground_state": {"method": "r²SCAN", "program": "dft", "energy_above_hull_meV_per_atom": 110, "band_gap_eV": 0.0, "band_gap_with_spin_orbit_eV": 0.0, "magnetic_order": "ferromagnetic"}, "notes_on_the_results": {"notes": ["Neither spin has a gap at the Fermi level in HSE06."]}, "run_times": {"this_property": ["HSE06 single point with band energies (12 atoms, 144 k-points, bands at 5 k-points, spin-polarised): 4.0 min on 16 vCPUs (Intel Xeon).", "HSE06 single point (12 atoms, 144 k-points, spin-polarised): 2.7 min on 16 vCPUs (Intel Xeon).", "Together these used 1.8 vCPU-hours."]}}